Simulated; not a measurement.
{"reaction": "Zr(OMe)4(NHMe2) → Zr(OMe)4 + HNMe2", "what": "Loss of NHMe2 from (dimethylamine)tetramethoxozirconium as a neutral molecule, in the gas", "ligands": {"OMe": "methoxo", "NHMe2": "dimethylamine"}, "about": "Each species is calculated as one uncharged molecule in vacuum, in its lowest form found, whatever its form in a real solid, liquid or vapour. Molecules are chosen to fill series, and some have never been made.", "series": ["Loss of NHMe2 from M(OMe)4(NHMe2) as a neutral molecule, in the gas", "Loss of L from Zr(OMe)4L as a neutral molecule, in the gas", "Loss of NHMe2 from Zr(NHMe2)Z4 as a neutral molecule, in the gas"], "method": {"program": "The DFT code, in Gaussian basis sets, with all electrons and scalar relativity (X2C).", "structures": "Shapes, conformers and spins were searched with the learned potential OrbMol-v2. The lowest few of each spin were then relaxed in PBE0-D3(BJ), which also gave the harmonic vibrations. That used x2c-TZVPPall on C and H, and the energies' basis on other atoms.", "energies": "Single points on those structures, each with a search for lower electronic states, in x2c-TZVPPall (quadruple zeta from K on) with added diffuse functions, and with no counterpoise correction. Open shells are unrestricted, and so is a singlet where that lowers it. Each species has the spin that is lowest in ωB97M-V, which is the main method. ωB97M(2) is a double hybrid.", "CCSD(T)": "On restricted Hartree–Fock orbitals, in x2c-TZVPPall, plus MP2's change on going to x2c-QZVPPall with added diffuse functions. Hf to Hg instead have cc-pwCVTZ-PP and cc-pwCVQZ-PP, with core potentials. The valence is correlated, with any shells just under it, and the rest is frozen. It isn't extrapolated to a complete basis.", "thermal_terms": "An ideal gas at 1 bar, of rigid rotors with PBE0-D3(BJ)'s unscaled harmonic vibrations. The entropy of modes under about 100 cm⁻¹ is damped by Grimme's formula. Only one conformer counts, so entropies and free energies of floppy molecules are rough. All the methods share these terms, and the spin–orbit shift.", "charges_and_bond_orders": "Intrinsic charges and spin populations come from the DFT code's own form of intrinsic atomic orbitals, and bond orders are Wiberg–Mayer indices in similar orbitals.", "spin_orbit_coupling": "Its shift is that of self-consistent two-component PBE0, in a triple-zeta basis with spin–orbit core potentials on heavy atoms. A light degenerate radical has its first-order lowering instead, and a free F, Cl or Br atom has its hydride's shift plus that lowering (an atom's from the DFT code's built-in PBE atom)."}, "check_against_measurements": "This reaction counts as unchecked, as the check had too few cases like it. On 25 measured binding enthalpies of neutral ligands (mostly CO on transition metals, and amines and ethers on group 13), ωB97M-V is off by a mean of 13 kJ/mol (12%), and misses the marks that were set beforehand.", "check_of_the_search": "Of 139 random reactions that were searched again, with 2.5 times the effort and other random starts, 0 of 263 species and 2 of 32 saddles came out over 4 kJ/mol lower. The largest fall in a barrier was 41 kJ/mol (13%). The reaction enthalpies moved by a mean of 0.1 kJ/mol (0.04%). That leaves out 1 whose repeat hadn't ended.", "products_less_reactants": {"enthalpy_at_298_K_kJ_per_mol": {"ωB97M-V": 70.1, "PBE0-D3(BJ)": 63.9, "r²SCAN-D4": 68.5, "ωB97M(2)": 70.6, "CCSD(T)": 73.7}, "agreement": "The 5 values agree on its sign. They span 10 kJ/mol, or 14% of ωB97M-V's.", "its_parts_kJ_per_mol": {"ωB97M-V electronic energy": 76.4, "spin–orbit shift": 0.0, "PBE0-D3(BJ) zero-point energy": -6.4, "heating to 298 K": 0.1}, "PBE0-D3(BJ)_entropy_at_298_K_J_per_mol_K": 152, "ωB97M-V_Gibbs_energy_at_1_bar_kJ_per_mol": {"298 K": 25, "500 K": -7, "700 K": -38}, "D3(BJ)_dispersion's_part_of_PBE0's_value_kJ_per_mol": 22.2}, "the_broken_bond_in_PBE0-D3(BJ)": {"ligand": "NHMe2", "distances_Å": {"Zr–N": 2.467}, "bond_order": 0.26, "relaxed_force_constant_N_per_m": 73, "ligand's_intrinsic_charge_e": 0.14, "ligand's_Bader_charge_e": 0.06, "electronic_energy_to_part_the_unrelaxed_fragments_kJ_per_mol": 109, "their_relaxation_afterwards_kJ_per_mol": {"the rest": -37, "the ligand": -2}}, "ceilings_on_the_rate": {"method": "A rough ceiling, as no path was searched: the equilibrium constant, times the rate at which the two products would rejoin if every collision of hard spheres 5 Å across did so, and at most kT/h. A barrier to rejoining, a change of spin or the need to line up makes the real rate lower, perhaps by powers of ten. It's the forward rate alone, in the high-pressure limit, so a small molecule at a reactor's pressure can be far slower, and a surface far faster. The rates aren't checked against measurements, and an error of 10 kJ/mol changes one 8-fold at 300 °C. The methods share their entropies, whose error can be tenfold too, and isn't in the spread.", "200 °C": {"log10_of_the_rate_per_s": {"ωB97M-V": 10.1, "PBE0-D3(BJ)": 10.8, "r²SCAN-D4": 10.3, "ωB97M(2)": 10.0, "CCSD(T)": 9.7}, "spread_across_methods_in_powers_of_ten": 1.1, "in_ωB97M-V": {"set_by": "the products' parting", "ΔH_kJ_per_mol": 68, "log10_of_the_prefactor_of_exp(−ΔH/RT)_per_s": 17.6}}, "300 °C": {"log10_of_the_rate_per_s": {"ωB97M-V": 11.4, "PBE0-D3(BJ)": 12.0, "r²SCAN-D4": 11.6, "ωB97M(2)": 11.4, "CCSD(T)": 11.1}, "spread_across_methods_in_powers_of_ten": 0.9, "in_ωB97M-V": {"set_by": "the products' parting", "ΔH_kJ_per_mol": 66, "log10_of_the_prefactor_of_exp(−ΔH/RT)_per_s": 17.4}}, "400 °C": {"log10_of_the_rate_per_s": {"ωB97M-V": 12.3, "PBE0-D3(BJ)": 12.8, "r²SCAN-D4": 12.5, "ωB97M(2)": 12.3, "CCSD(T)": 12.1}, "spread_across_methods_in_powers_of_ten": 0.8, "in_ωB97M-V": {"set_by": "the products' parting", "ΔH_kJ_per_mol": 65, "log10_of_the_prefactor_of_exp(−ΔH/RT)_per_s": 17.3}}}, "species": [{"species": "Zr(OMe)4(NHMe2)", "name": "(dimethylamine)tetramethoxozirconium", "formula": "C6H19NO4Zr", "spin": "singlet", "starts_relaxed": {"by the learned potential": 56, "by DFT, until clearly higher": 2}, "in_PBE0-D3(BJ)": {"bonds_to_the_centre": [{"ligand": "OMe", "count": 1, "distances_Å": {"Zr–O": 1.931}, "bond_order": 0.98, "relaxed_force_constant_N_per_m": 359, "ligand's_intrinsic_charge_e": -0.38}, {"ligand": "OMe", "count": 3, "distances_Å": {"Zr–O": 1.971}, "bond_order": 0.84, "relaxed_force_constant_N_per_m": 235, "ligand's_intrinsic_charge_e": -0.46}, {"ligand": "NHMe2", "count": 1, "distances_Å": {"Zr–N": 2.467}, "bond_order": 0.26, "relaxed_force_constant_N_per_m": 73, "ligand's_intrinsic_charge_e": 0.14}], "angles_degrees": {"N–Zr–O": [80, 81, 179], "O–Zr–O": [98, 99, 100, 116, 118]}, "centre's_charge_e": {"intrinsic": 1.61, "Bader": 2.65}, "dipole_moment_D": 1.5, "highest_filled_level_eV": -7.11, "orbital_gap_eV": 6.83, "zero_point_energy_kJ_per_mol": 682.7, "entropy_at_298_K_J_per_mol_K": 644, "strongest_harmonic_infrared_bands_[cm⁻¹,km/mol]": [[510, 363], [1172, 524], [1192, 537], [1245, 354], [2983, 405]], "atoms_Å": "Zr 0.000 0.000 0.000; C 2.152 2.208 -1.215; O 1.260 1.279 -0.710; H 2.578 2.821 -0.413; H 1.659 2.879 -1.927; H 2.980 1.713 -1.737; C -0.949 2.445 1.853; O -0.889 1.168 1.315; H -0.756 2.424 2.933; H -1.941 2.888 1.702; H -0.211 3.115 1.394; C -1.100 -0.231 -3.016; O -0.968 -0.453 -1.654; H -2.108 0.124 -3.260; H -0.927 -1.155 -3.582; H -0.385 0.520 -3.375; C 2.526 -1.815 0.908; O 1.236 -1.372 0.669; H 2.675 -2.033 1.973; H 2.735 -2.735 0.349; H 3.273 -1.067 0.613; C -3.027 -1.173 0.648; N -1.652 -1.587 0.913; C -1.433 -1.866 2.329; H -3.755 -1.906 1.015; H -3.203 -0.221 1.150; H -3.157 -1.031 -0.423; H -1.455 -2.426 0.379; H -1.553 -0.937 2.887; H -2.142 -2.606 2.718; H -0.415 -2.226 2.470"}}, {"species": "Zr(OMe)4", "name": "tetramethoxozirconium", "formula": "C4H12O4Zr", "spin": "singlet", "starts_relaxed": {"by the learned potential": 32, "by DFT, until clearly higher": 1}, "in_PBE0-D3(BJ)": {"bonds_to_the_centre": [{"ligand": "OMe", "count": 4, "distances_Å": {"Zr–O": 1.925}, "bond_order": 0.95, "relaxed_force_constant_N_per_m": 377, "ligand's_intrinsic_charge_e": -0.4}], "angles_degrees": {"O–Zr–O": [109, 110]}, "centre's_charge_e": {"intrinsic": 1.61, "Bader": 2.65}, "dipole_moment_D": 0.03, "highest_filled_level_eV": -7.53, "orbital_gap_eV": 7.26, "zero_point_energy_kJ_per_mol": 433.3, "entropy_at_298_K_J_per_mol_K": 524, "strongest_harmonic_infrared_bands_[cm⁻¹,km/mol]": [[217, 103], [521, 440], [1214, 2109], [3001, 506], [3067, 322]], "atoms_Å": "Zr 0.000 0.000 0.000; C -1.742 -0.353 2.793; O -1.010 -0.211 1.626; H -2.672 -0.900 2.606; H -1.169 -0.903 3.548; H -2.002 0.626 3.211; C -1.536 -1.560 -2.483; O -0.898 -0.911 -1.440; H -0.898 -2.345 -2.902; H -2.468 -2.024 -2.142; H -1.782 -0.857 -3.287; C 3.031 -1.268 0.408; O 1.761 -0.743 0.234; H 3.212 -2.089 -0.294; H 3.156 -1.656 1.424; H 3.796 -0.502 0.240; C 0.242 3.221 -0.722; O 0.145 1.873 -0.421; H 1.284 3.504 -0.905; H -0.339 3.462 -1.619; H -0.137 3.833 0.103"}}, {"species": "HNMe2", "name": "dimethylamine", "formula": "C2H7N", "smiles": "CNC", "spin": "singlet"}], "run_times": ["search over shapes, conformers and spins, with the learned potential OrbMol-v2, 3 runs (10 to 31 atoms): 16 to 550 s each on 4 vCPUs (AMD EPYC).", "PBE0-D3(BJ) relaxations and vibrations, in the DFT code (31 atoms): 452 s on 16 vCPUs (AMD EPYC).", "single points in four functionals, with PBE0's charges and bond orders, in the DFT code (31 atoms): 241 s on 16 vCPUs (AMD EPYC).", "PBE0-D3(BJ) relaxations and vibrations, in the DFT code (21 atoms): 233 s on 8 vCPUs (AMD EPYC).", "single points in four functionals, with PBE0's charges and bond orders, in the DFT code (21 atoms): 159 s on 8 vCPUs (AMD EPYC).", "PBE0-D3(BJ) relaxations and vibrations, in the DFT code (10 atoms): 17 s on 4 vCPUs (AMD EPYC).", "single points in four functionals, with PBE0's charges and bond orders, in the DFT code (10 atoms): 28 s on 4 vCPUs (AMD EPYC).", "PBE0 single points without and with spin–orbit coupling, in the DFT code, 2 runs (21 to 31 atoms): 18 to 57 s each on 8 vCPUs (AMD EPYC).", "CCSD(T) in a triple-zeta basis, and MP2 in a quadruple-zeta one, in the DFT code (31 atoms): 54 s on one H200.", "CCSD(T) in a triple-zeta basis, and MP2 in a quadruple-zeta one, in the DFT code (21 atoms): 537 s on 32 vCPUs (AMD EPYC).", "PBE0 single points without and with spin–orbit coupling, in the DFT code (10 atoms): 4 s on 4 vCPUs (AMD EPYC).", "CCSD(T) in a triple-zeta basis, and MP2 in a quadruple-zeta one, in the DFT code (10 atoms): 11 s on 8 vCPUs (AMD EPYC).", "PBE0-D3(BJ) single points of the two unrelaxed fragments, in the DFT code (21 atoms): 19 s on 8 vCPUs (AMD EPYC)."]}